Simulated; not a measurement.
{"formula": "VFeNiPt", "space_group": "I-4m2", "property": "magnetic moments under pressure", "method": {"name": "r²SCAN, from cells of slightly less and more volume with the shape and atoms relaxed, at 0 K", "program": "dft", "known_error": "In our tests of r²SCAN on three strongly magnetic metals, the net moment's fall with pressure was within 12% of the measured one in two of them, but three times too small in YFe₂, and in 29 crystals whose d ln m/d ln V was 1 or more, another meta-GGA found no magnetic order in half, and typically differed by a factor of two in the rest."}, "notes": ["The values leave out spin–orbit coupling.", "The remaining notes are on the crystal's structure and ground state.", "r²SCAN puts the magnetic metals Cr, Fe and Co too low in energy beside many of their compounds, so one that has been made can seem unstable, most of all where that element is among its competing phases.", "r²SCAN can give a metal moments that are too large, or that the real one lacks, and can choose the wrong order."], "structure": {"cell": {"a": 3.714, "c": 7.43}, "sites": [["V", "2a", 0, 0, 0], ["Fe", "2c", 0, 0.5, 0.25], ["Ni", "2b", 0, 0, 0.5], ["Pt", "2d", 0, 0.5, 0.75]], "relaxed_in": "r²SCAN", "starting_structure": "a calculated one from the Alexandria database"}, "values": {"log_moment_slope_with_log_volume": 1.4, "hydrostatic_bulk_modulus_GPa": 196}, "ground_state": {"method": "r²SCAN", "program": "dft", "energy_above_hull_meV_per_atom": 70, "magnetic_order": "ferrimagnetic"}, "notes_on_the_results": {"notes": ["With 2% less and more volume (steps of 0.02 in ln V), and the shape and atoms relaxed, in the same magnetic order, the pressure changes by +4.11 and −3.72 GPa, which is a bulk modulus of 196 GPa. Each 1% of volume changes a by 0.33% and c by 0.35%.", "The integral of the spin density's size, which is 1.41 μB per atom, changes by −2.83% when squeezed and by +2.78% when stretched, so d ln m/d ln V is 1.40. The net moment changes by +0.027 and −0.026 μB per formula unit."]}, "run_times": {"this_property": ["r²SCAN relaxation in a fixed cell, 7 runs (4 atoms, 3,888 k-points, spin-polarised, 1 step): 11 to 21 s each on 16 vCPUs, summing to 1.8 min."]}}